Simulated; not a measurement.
{"formula": "Mg8Rh2Pd", "space_group": "C2/m", "property": "surface energy and work function", "of": {"face": "(1 1 -1)", "termination": "Mg, with Mg at 0.41 Å and Mg at 0.69 Å beneath it as cut"}, "method": {"name": "r²SCAN on a slab", "program": "dft", "known_error": "In our r²SCAN tests, work functions were 0.2 eV too low on average and up to 0.7 (37 faces of 16 crystals), and five elements' mean surface energies within 21% of measurement; compounds' are untested."}, "notes": ["The surface stress is rough: in our test on one face of a metal, it went from 0.8 to 1.9 N/m with the mesh and the thickness.", "The slab is bare and stoichiometric. A learned potential (PET-OMat) chose its cut and starting positions, from which r²SCAN relaxed it. A reconstruction may have been missed, and no other thickness was tried."], "values": {"surface_energy_J_per_m2": 0.94, "work_function_eV": 3.28, "tensile_surface_stress_averaged_over_directions_N_per_m": 1.2, "outer_atoms_move_out_from_slab_middle_A": {"Mg": -0.24}}, "structure": {"cell": {"a": 13.941, "b": 4.493, "c": 6.922, "beta": 116.86}, "sites": [["Mg", "4i", 0.1179, 0, 0.4491], ["Mg", "4i", 0.1755, 0, 0.9174], ["Mg", "4i", 0.3474, 0, 0.7876], ["Mg", "4i", 0.4621, 0, 0.2724], ["Rh", "4i", 0.2883, 0, 0.3495], ["Pd", "2a", 0, 0, 0]], "relaxed_in": "r²SCAN", "starting_structure": "a calculated one from the Alexandria database", "slab": {"atoms": 33, "thickness_A": 11.3, "surface_cell": {"a": 7.32, "b": 7.61, "gamma": 113.0}}}, "ground_state": {"method": "r²SCAN", "program": "dft", "energy_above_hull_meV_per_atom": 24, "magnetic_order": "none"}, "notes_on_the_results": {"notes": ["The cut breaks 29.2 Mg–Mg (2.86 to 3.15 Å), 11.7 Mg–Rh (2.66 to 3.09 Å) and 7.8 Mg–Pd (2.98 to 3.13 Å) bonds per nm², for the two new faces together."]}, "run_times": {"this_property": ["The learned potential PET-OMat, first guess at the structure, which DFT may not use (11 atoms): 14 s on 4 vCPUs (AMD EPYC).", "The learned potential PET-OMat, screening and relaxations of candidate slabs, 4 runs (at most 112 atoms): from 36 s (1 face) to 5.8 min (20 faces) on 16 vCPUs (Intel Xeon), summing to 8.6 min.", "r²SCAN relaxation in a fixed cell, 3 runs (cell with vacuum): from 77 s (55 atoms, 18 k-points, 5 steps) to 85 s (55 atoms, 20 k-points, 4 steps) on 16 vCPUs (Intel Xeon), summing to 4.1 min.", "r²SCAN single point, 6 runs: from 47 s (11 atoms, 1,120 k-points) to 2.2 min (33 atoms, 64 k-points, cell with vacuum) on 16 vCPUs (Intel Xeon), summing to 8.1 min.", "Together these used 5.5 vCPU-hours.", "These runs were for 3 cuts of its faces together."]}}